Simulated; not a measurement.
{"formula": "Ni2Pt6Al", "space_group": "P4_2/mnm", "property": "magnetic ground state among collinear orders", "method": {"name": "r²SCAN", "program": "dft", "known_error": "On metals of V to Ni other than oxides and halides in our tests, it told rightly whether a magnet has a net moment or is an antiferromagnet in 82 of 96, made strong magnets' net moments 14% too large on average, and gave moments to 13 of 22 that have no magnetic order. Its competing phases and elements may have used any of our builds. Put on one zero, their energies agreed within 0.13 meV per atom in nine of ten, but about one magnetic run in fifty ended in another state."}, "notes": ["The moments are spins alone, and a site's is that within a sphere whose radius is about 0.4 of its atom's shortest bond.", "A label such as Pt1 counts that element's sites, in the structure's order.", "The values with spin–orbit coupling rest on a further run, with no atom moved and the spins started along c. All the others leave it out.", "Moments that are too large can reverse the polarisation's sign, as they do in iron.", "In our tests r²SCAN made most magnetic metals' net moments too large, a few by over half. A weak moment can be several times too large, and even a large one may not be real."], "caution": "Some of these results are doubtful; see the notes after them.", "values": {"magnetic_order": "ferromagnetic", "kind_of_order_is_decided_in_this_method": true, "net_moment_μB_per_formula_unit": 2.4, "magnetisation_T": 0.22, "site_moments_μB": {"Ni": 0.91, "Pt1": 0.11, "Pt2": 0.14}, "spin_polarisation_at_fermi_level_percent": -29, "with_spin_orbit": {"sizes_of_spin_moments_μB": {"Ni": 0.87, "Pt": 0.13}, "net_spin_moment_μB_per_formula_unit": 2.32}, "without_it_on_the_same_k_points": {"sizes_of_spin_moments_μB": {"Ni": 0.91, "Pt": 0.14}, "net_spin_moment_μB_per_formula_unit": 2.45}, "list_of_orders": [{"order": "parallel spins", "energy_meV_per_magnetic_atom": 0}, {"order": "spins opposed in none of the Ni–Ni pairs at 3.91 Å, none at 4.07 Å, half at 4.62 Å and all at 5.92 Å", "energy_meV_per_magnetic_atom": 13.4}, {"order": "spins opposed in none of the Ni–Ni pairs at 3.91 Å, all at 4.07 Å, half at 4.62 Å and none at 5.92 Å", "energy_meV_per_magnetic_atom": 27}, {"order": "spins opposed in all of the Ni–Ni pairs at 3.91 Å, all at 4.07 Å, half at 4.62 Å and none at 5.92 Å", "energy_meV_per_magnetic_atom": 30}]}, "structure": {"cell": {"a": 8.046, "c": 3.907}, "sites": [["Ni", "4f", 0.3212, 0.3212, 0], ["Pt", "4g", 0.3536, 0.6464, 0], ["Pt", "8i", 0.0089, 0.6764, 0], ["Al", "2a", 0, 0, 0]], "relaxed_in": "r²SCAN", "starting_structure": "a calculated one from the Alexandria database"}, "ground_state": {"method": "r²SCAN", "program": "dft", "energy_above_hull_meV_per_atom": 11}, "notes_on_the_results": {"notes": ["By their coarse meshes of k-points, the list's energies can be several meV off.", "The polarisation is averaged over about 0.1 eV, and is negative since it favours the minority spin.", "This is the lowest state found from 13 collinear starts. The list's distances and energies, per Ni, are from rougher runs with fewer k-points, on the structure relaxed from parallel spins. With the two compared states relaxed and with the full k-points, the best other state lies 7.2 meV per Ni higher. The list leaves out further states, from +30 up."]}}